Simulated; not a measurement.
{"formula": "Ag2AlGeSe4", "space_group": "I-4", "property": "magnetic moments under pressure", "method": {"name": "r²SCAN+rVV10, from cells of slightly less and more volume with the shape and atoms relaxed, at 0 K", "program": "dft", "known_error": "In our tests of r²SCAN on three strongly magnetic metals, the net moment's fall with pressure was within 12% of the measured one in two of them, but three times too small in YFe₂, and in 29 crystals whose d ln m/d ln V was 1 or more, another meta-GGA found no magnetic order in half, and typically differed by a factor of two in the rest."}, "caution": "Some of these results are doubtful; see the notes after them.", "structure": {"cell": {"a": 6.023, "c": 11.226}, "sites": [["Ag", "2a", 0, 0, 0], ["Ag", "2c", 0, 0.5, 0.25], ["Al", "2b", 0, 0, 0.5], ["Ge", "2d", 0, 0.5, 0.75], ["Se", "8g", 0.2267, 0.2382, 0.6203]], "relaxed_in": "r²SCAN+rVV10", "starting_structure": "a calculated one from the Alexandria database"}, "values": {"log_moment_slope_with_log_volume": 1.96, "hydrostatic_bulk_modulus_GPa": 55.3}, "ground_state": {"method": "r²SCAN+rVV10", "program": "dft", "energy_above_hull_meV_per_atom": 100, "magnetic_order": "ferromagnetic", "kind_of_order_is_decided_in_this_method": false}, "notes_on_the_results": {"notes": ["With 2% less and more volume (steps of 0.02 in ln V), and the shape and atoms relaxed, in the same magnetic order, the pressure changes by +1.15 and −1.06 GPa, which is a bulk modulus of 55.3 GPa. Each 1% of volume changes a by 0.23% and c by 0.53%.", "The integral of the spin density's size, which is 0.10 μB per atom, changes by −4.11% when squeezed and by +3.72% when stretched, so d ln m/d ln V is 1.96. The net moment changes by −0.029 and +0.025 μB per formula unit.", "Its elastic constants give a hydrostatic bulk modulus of 47.3 GPa instead, so the modulus and any slopes are rough.", "The remaining notes are on the crystal's structure and ground state.", "The magnetic order is undecided, since no order with opposed spins was tried. DFT often gives a metal weak moments that the real one lacks, so this one's may not be real."]}, "run_times": {"this_property": ["r²SCAN+rVV10 relaxation in a fixed cell, 7 runs (8 atoms, 432 k-points, spin-polarised): from 17 s (1 step) to 44 s (3 steps) on 16 vCPUs (AMD EPYC), summing to 3.1 min."]}}